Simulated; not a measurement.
{"formula": "MnSnVF6", "space_group": "P-31c", "property": "surface energy and band edges", "of": {"face": "(0 0 0 1)", "termination": "half a plane of Sn, with 3 F at 1.42 Å beneath it as cut"}, "method": {"name": "r²SCAN+U (U = 1.7 eV on Mn and 1 eV on V) on a slab", "program": "dft"}, "notes": ["The cut leaves half of one plane on each side, and a face that ends in a whole plane can have very different values.", "The cut breaks 11.4 Sn–F (2.41 Å) bonds per nm², for the two new faces together.", "With a U, the d or f electrons at a face may have several states, and no other was sought.", "The slab is bare and stoichiometric. A learned potential (PET-OMat) chose its cut and starting positions, from which r²SCAN+U relaxed it.", "The values leave out spin–orbit coupling.", "The remaining notes are on the crystal's structure and ground state.", "In our tests on five chlorides and bromides, the gap in r²SCAN with a U was up to 1.5 eV too narrow. We have tested no fluoride, whose gap may be several eV too narrow.", "r²SCAN+U can choose the wrong magnetic order, or give one to a crystal that really has none."], "caution": "Some of these results are doubtful; see the notes after them.", "structure": {"cell": {"a": 5.51, "c": 10.173}, "sites": [["Mn", "2c", "1/3", "2/3", 0.25], ["Sn", "2b", 0, 0, 0], ["V", "2d", "2/3", "1/3", 0.25], ["F", "12i", 0.0049, 0.3569, 0.6395]], "relaxed_in": "r²SCAN+U (U = 1.7 eV on Mn and 1 eV on V)", "starting_structure": "a calculated one from the Alexandria database", "slab": {"atoms": 72, "thickness_A": 20.3, "surface_cell": {"a": 5.51, "b": 9.54, "gamma": 90.0}}}, "values": {"surface_energy_J_per_m2": null, "ionisation_energy_eV": null, "electron_affinity_eV": null}, "ground_state": {"method": "r²SCAN+U", "program": "dft", "energy_above_hull_meV_per_atom": 84, "magnetic_order": "ferrimagnetic", "kind_of_order_is_decided_in_this_method": false}, "notes_on_the_results": {"notes": ["More than 3.5 Å below the face, neighbouring atoms move 0.7 Å against each other as the slab relaxes, so it may no longer be a piece of this crystal. So its figures are unreliable, and none is given as a value.", "The remaining notes are on the crystal's structure and ground state.", "The magnetic order is undecided, since the lowest states are too close to rank with confidence.", "The gap depends on the order: in r²SCAN+U and on the same k-points, another state, with opposed spins and no net moment, has a gap that is 0.11 eV wider."], "on_the_method": {"known_error": "None applies, since it gives no value."}}, "run_times": {"this_property": ["The learned potential PET-OMat, first guess at the structure, which DFT may not use (18 atoms): 8 s on 4 vCPUs (Intel Xeon).", "The learned potential PET-OMat, screening and relaxations of candidate slabs, 4 runs: from 62 s (at most 96 atoms, 1 face) to 7.0 min (at most 96 atoms, 12 faces) on 16 vCPUs (AMD EPYC), summing to 12 min.", "r²SCAN+U relaxation in a fixed cell, 7 runs (6 k-points, spin-polarised, cell with vacuum): from 43 s (54 atoms, 7 steps) to 3.0 min (72 atoms, 15 steps) on 16 vCPUs (AMD EPYC), summing to 13 min.", "r²SCAN+U single point, 11 runs (spin-polarised): from 18 s (54 atoms, 3 k-points, cell with vacuum) to 2.2 min (90 atoms, 8 k-points, cell with vacuum) on 16 vCPUs, summing to 9.9 min.", "r²SCAN+U single point, 2 runs (18 atoms, spin-polarised): 33 s (48 k-points) and 37 s (56 k-points) on 4 vCPUs (Intel Xeon).", "r²SCAN+U single point with band energies, 3 runs (90 atoms, 8 k-points, bands at 22 k-points, spin-polarised, cell with vacuum): 2.2 to 4.9 min each on 16 vCPUs (AMD EPYC), summing to 12 min.", "r²SCAN+U single point with band energies (18 atoms, 32 k-points, bands at 1 k-point, spin-polarised): 23 s on 4 vCPUs (Intel Xeon).", "HSE06 single point with band energies (18 atoms, 32 k-points, bands at 1 k-point, spin-polarised): 60 s on 16 vCPUs (AMD EPYC).", "HSE06 single point, 3 runs (54 atoms, spin-polarised, cell with vacuum): from 2.8 min (3 k-points) to 4.9 min (6 k-points) on 16 vCPUs (AMD EPYC), summing to 11 min.", "Together these used 16 vCPU-hours.", "These runs were for 4 cuts of its faces together."]}}